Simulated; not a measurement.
{"formula": "Rb2WO4", "space_group": "C2/m", "property": "point defect", "of": {"defect": "interstitial O"}, "method": {"name": "r²SCAN supercell at one k-point, searched from several starting structures in PBEsol, corrected for its size, and set against HSE06's band edges", "program": "VASP 6.6.1, with our DFT code for the band edges and the permittivity, and pydefect 0.10.1 for the correction"}, "notes": ["Charges from +4 to −2 were calculated, in a supercell of 56 atoms whose images lie 10.1 Å apart. There, at one mean-value k-point, away from Γ, VASP relaxed 25 defect structures with PBEsol, and then, with r²SCAN, the best at each charge that the defect held. A relaxation stops, often at its first step in the second functional, once it is predicted to gain under 4 meV more in the first or 8 meV in the second, and that gain is counted. One that runs out of steps may have up to 50 meV left. The size correction (after Kumagai and Oba) uses a static permittivity of 5.0 to 8.0 by axis.", "The remaining notes are on the crystal's structure and ground state.", "In a wide-gap oxide of Ti, V, Nb, Ta, Mo or W, the gap in r²SCAN is typically 0 to 15% below the measured edge of absorption, by our tests."], "caution": "Some of these results are doubtful; see the notes after them.", "values": {"host_band_gap_eV": 6.17, "stable_charges": [1, 0, -1, -2], "transition_levels": [{"charges": "+1/0", "above_valence_band_eV": 0.66, "below_conduction_band_eV": 5.51}, {"charges": "0/-1", "above_valence_band_eV": 3.32, "below_conduction_band_eV": 2.86}, {"charges": "-1/-2", "above_valence_band_eV": 4.89, "below_conduction_band_eV": 1.28}], "formation_energy_with_fermi_level_at_valence_band_top_eV": {"+3": 1.43, "+2": 1.84, "+1": 1.26, "0": 1.92, "-1": 5.24, "-2": 10.13}, "formation_energy_with_fermi_level_in_mid_gap_eV": 1.92, "growth_for_these_energies": {"favours_the_defect": "most", "chemical_potentials_from_elements_at_0_K_eV": {"O": -1.1}, "in_equilibrium_with": ["O₂ gas at 1000 K and 1 bar"]}, "opposite_growth": {"chemical_potentials_from_elements_at_0_K_eV": {"O": -4.1}, "in_equilibrium_with": ["elemental W", "solid Rb₄WO₅ from the Materials Project"], "adds_to_formation_energy_eV": 3.0}, "unpaired_electrons": {"+1": 1, "0": 0, "-1": 1, "-2": 0}, "capture_of_a_carrier": {"charge_before": -1, "captures": "hole", "zero_phonon_line_eV": 3.32, "relaxation_energy_eV": 2.31, "mean_phonon_energy_meV": 24, "huang_rhys_factor": 94.3, "classical_barrier_to_nonradiative_capture_eV": 0.11, "emission_peak_if_radiative_eV": 1.01, "emission_width_at_300_K_eV": 0.84}}, "structure": {"cell": {"a": 12.874, "b": 6.27, "c": 7.874, "beta": 115.82}, "sites": [["Rb", "4i", 0.0104, 0, 0.2368], ["Rb", "4i", 0.3444, 0, 0.2553], ["W", "4i", 0.3257, 0, 0.7774], ["O", "4i", 0.1746, 0, 0.6258], ["O", "4i", 0.4097, 0, 0.6472], ["O", "8j", 0.1421, 0.2681, 0.0782]], "relaxed_in": "r²SCAN", "starting_structure": "a measured one from the Crystallography Open Database"}, "ground_state": {"method": "r²SCAN", "program": "our DFT code", "energy_above_hull_meV_per_atom": 0, "magnetic_order": "none"}, "notes_on_the_results": {"notes": ["Aligned by the mean electrostatic potential, HSE06's valence-band top lies 0.71 eV below r²SCAN's, and its conduction-band bottom 0.23 eV above r²SCAN's, whose gap is 5.24 eV with the supercell's settings. These values leave out spin–orbit coupling, which hardly changes the ground state's gap. Unless it is said below, a deep level stays put while those edges move, so its depth changes by that edge's shift.", "At a charge of −2, it has 2 W at 2.00 to 2.03 Å. At a charge of −1, with one unpaired electron and 89% of the atoms' spin on two O, it has 1 W at 1.96 Å, 1 O at 2.19 Å and 1 Rb at 2.82 Å. At a charge of 0, it has 1 O at 1.53 Å. At a charge of +1, with one unpaired electron and 52% of the atoms' spin on two O, it has 1 O at 1.45 Å.", "At a charge of +2 it or the atoms near it can rearrange, but the best such structure that was found misses being stable by 0.58 eV where it comes nearest: it has 2 O at 1.48 to 1.52 Å, and 3 O atoms have moved 1.3 to 1.5 Å off their sites.", "From its element at 0 K, whatever else that would form, it costs 1.10 eV less.", "At a charge of −1 the defect can capture a hole from the valence-band top, which frees 3.32 eV. The atoms then move, by 4.8 amu^½ Å in mass-weighted distance, and give 2.31 eV to phonons, so the emission peaks at 1.01 eV. Of that relaxation, 0.42 eV is the correction for the cell's size, mostly for the ions' polarisation beyond it. The motion and its forces are only those within the cell. By the forces that set off that motion, the phonons' mean energy is 24 meV, and so the Huang–Rhys factor is 94. That makes the band 0.56 eV wide at half its height in the cold, and 0.84 eV at 300 K. The two states' parabolas cross 0.11 eV up, which is the classical barrier to capture without light. Any error in HSE06's gap passes into these energies. Stiff modes rule the phonons' mean energy, so the Huang–Rhys factor is a lower bound. The hole is taken from its band's edge, though by this method it first traps itself in this crystal, by 0.66 eV, which would lower the zero-phonon line by as much. In our tests in GaN, this method's emission peaks were 0.15 to 0.9 eV too low.", "With the Fermi level at the valence-band top, the formation energy is 3.42 eV at a charge of +4. By these runs that charge is never stable, and in a larger cell the defect may not keep it.", "O₂ is taken as no richer than at 1000 K and 1 bar, and all else is at 0 K. With the Fermi level less than 1.11 eV below the conduction-band bottom its energy is below zero, so it would form until it had pushed the Fermi level back.", "At a charge of +3, where it isn't stable, the last carriers may be the band's own, which only so small a cell holds near the defect. The size correction reaches 2.7 eV, so the energy at a charge of +3 is less sure. The level (+1/0) lies inside r²SCAN's own valence band, and would leave the gap if it moved with that edge to HSE06's. By this method, the last hole at a charge of +1 is bound hardly more deeply, if at all, than one that traps itself in the perfect crystal, which gains 0.66 eV with its self-interaction avoided. So it may belong or pass to the host, and that charge may not be stable. Each charge's spin was chosen at a k-point that splits degenerate levels, and in PBEsol unless another came close there, so a higher one may be the true one. Only its likeliest places were calculated, so a lower one may have been missed. Only the nearest neighbours are listed, so longer bonds may be left out. In such a compound of W, HSE06's gap may be too wide as well as too narrow, and the levels' depths err with it. The edges' error also passes into the formation energies of charged states, and of those with a shallow or localised carrier."], "on_the_method": {"known_error": "This sort of defect wasn't checked systematically, but donors' levels deeper than 0.1 eV were 0.4 eV from measured ones on average, and anion vacancies' 0.6 eV; formation energies were 0.5 eV off for Schottky and Frenkel pairs, nearly all in halides, and a like calculation of neutral oxygen vacancies was 0.8 eV off."}}, "run_times": {"this_property": ["Our DFT code, r²SCAN single point (14 atoms, 36 k-points): 11 s on 4 vCPUs (Intel Xeon Platinum 8259CL).", "Our DFT code, HSE06 single point with band energies (14 atoms, 3×3×3 k-mesh, bands at 3 k-points): 88 s on 16 vCPUs (Intel Xeon).", "Our DFT code, r²SCAN single point with band energies (14 atoms, 75 k-points, bands at 4 k-points): 16 s on 4 vCPUs (Intel Xeon 6975P-C).", "Our DFT code, r²SCAN DFPT Γ-point phonons, permittivity and Born charges with their ground state (14 atoms, 36 k-points, further k-points of its own for the field's response): 51 s on 4 vCPUs (Intel Xeon 6975P-C).", "pydefect, finite-size charge corrections, 25 runs: 1 to 4 s each on 4 vCPUs, summing to 49 s.", "Its runs, timed or not, include those on the perfect crystal, and any on an element, but not those behind its hull of competing phases."]}}